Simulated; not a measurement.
{"property": "migration barrier of a dopant or an impurity", "host": "HfZrO4", "host_structure": "ordered ferroelectric", "guest": "C", "defect": "interstitial C", "charge": 4, "unpaired_electrons": 0, "choice_of_charge": "A rough first look in r²SCAN tried the charges +4, +2, 0 and −2. This one was taken as the lowest of those over part of the gap. It needn't be the stable one at a given Fermi level.", "definition": "The highest point of the lowest path that was found on which the guest can travel without end in at least one direction, counted from the defect's lowest form (a form is a relaxed local minimum), at a fixed charge and spin. As for diffusion in equilibrium, the path needn't pass through that form, though a guest that starts there has to get out of it first. The guest may take a host atom's site while that atom stays beside it (within 3.3 Å for the lowest form, unless the path has a lower one, and about 4.7 Å on the way, or 0.3 Å more in the larger cell). It leaves out the energy to form the defect, and any trapping at others.", "method": "Plane-wave PAW DFT in our DFT code, on the host's r²SCAN lattice, with the supercell fixed and all atoms free. Forms were relaxed from many starts and joined by climbing-image elastic bands, in r²SCAN at 420 eV, in 96 sites with one mean-value k-point. The search then went on from its low forms and hops in 240 sites with the Γ point. In all it took 244 relaxations and 244 bands in r²SCAN. r²SCAN's barrier is from single points on the deciding structures, at 520 eV with one mean-value k-point. HSE06's adds to each of those the change from r²SCAN to HSE06 in the 96-site cell, where both relaxed the forms and the bands. HSE06 had no search of its own. The barrier has no spin polarisation. Single points at 420 eV, with the searches' k-points, then tested the lowest form and the highest saddle against r²SCAN's triplet and, if that lay under 2.5 eV above, against a start with opposite spins. Warnings about magnetism can come from those. A charged cell has a uniform background, and no correction, which would nearly cancel in a barrier. There is no zero-point, thermal, spin–orbit or added dispersion term.", "known_errors": "Against measured barriers of interstitials, r²SCAN missed 13 in covalent semiconductors, mostly silicon, by 0.11 eV on average (at worst 0.75 too low); 5 of H, Li and He in TiO₂, SnO₂ and In₂O₃ by 0.42 eV on average (at worst 1.15 too low); and 10 loosely measured ones, most in nitrides, by 0.43 eV on average (at worst 1.15 too low). HSE06 did about as well. None was of a halogen or in HfO₂, ZrO₂ or Al₂O₃, and a measured barrier can include trapping or be along a harder direction. The search can miss a lower form or path. A second one, with other random starts and twice the effort, moved 3 of 97 barriers by over 0.1 eV. VASP, on the same structures, came within 0.02 eV of 18 r²SCAN barriers of closed-shell defects in hosts with a gap, on average, and 0.11 at worst.", "migration_barrier_eV": {"r2SCAN": 0.98, "HSE06": 0.96}, "r2SCAN_barrier_is_for_travel": "along [1 0 0]", "directions": {"about": "These are r²SCAN's as relaxed, and those by extent count from form A. Directions and planes are in the conventional cell, and stand for their equivalents, which together may span more dimensions than one path does. All but the lowest had a lighter search, and so are upper bounds.", "r2SCAN_barriers_by_extent_of_travel_eV": {"along [1 0 0]": 0.98, "within the (0 1 0) plane": 1.65, "in all three dimensions": 2.4}}, "path": {"about": "Structures and energies here are r²SCAN's as relaxed, before the final single points, and energies count from form A. A letter stands for all of a form's copies by symmetry, and a hop may be taken either way. Up to five of the lowest forms are listed, with those on the path. Other atoms than those named may lie well off their sites.", "forms": {"A": {"r2SCAN_energy_eV": 0.0, "is": "C between the sites. Nearest to the guest are 3 O at 1.28 Å."}, "B": {"r2SCAN_energy_eV": 0.04, "is": "C between the sites. Nearest to the guest are 3 O at 1.28 Å."}, "C": {"r2SCAN_energy_eV": 0.09, "is": "C between the sites. Nearest to the guest are 3 O at 1.28 Å."}, "D": {"r2SCAN_energy_eV": 0.12, "is": "C between the sites. Nearest to the guest are 3 O at 1.28 Å."}, "E": {"r2SCAN_energy_eV": 0.15, "is": "C between the sites. Nearest to the guest are 4 O at 1.37 to 1.41 Å."}, "F": {"r2SCAN_energy_eV": 0.16, "is": "C between the sites. Nearest to the guest are 4 O at 1.38 to 1.41 Å."}, "G": {"r2SCAN_energy_eV": 0.21, "is": "C between the sites. Nearest to the guest are 4 O at 1.38 to 1.41 Å."}, "H": {"r2SCAN_energy_eV": 0.22, "is": "C between the sites. Nearest to the guest are 4 O at 1.36 to 1.42 Å."}, "I": {"r2SCAN_energy_eV": 0.29, "is": "C between the sites. Nearest to the guest are 4 O at 1.37 to 1.42 Å."}, "J": {"r2SCAN_energy_eV": 0.41, "is": "C between the sites. Nearest to the guest are 4 O at 1.38 to 1.41 Å."}, "K": {"r2SCAN_energy_eV": 0.46, "is": "C between the sites. Nearest to the guest are 3 O at 1.28 to 1.29 Å."}, "L": {"r2SCAN_energy_eV": 0.59, "is": "C between the sites. Nearest to the guest are 3 O at 1.28 to 1.29 Å."}}, "hops": [{"hop": 1, "between": ["A", "H"], "largest_moves": "O by 0.7 Å and C by 0.5 Å", "r2SCAN_energies_along_it_eV": [0.0, 0.2, 0.55, 0.32, 0.22]}, {"hop": 2, "between": ["H", "L"], "largest_moves": "C by 0.6 Å", "r2SCAN_energies_along_it_eV": [0.22, 0.36, 0.72, 0.64, 0.59]}, {"hop": 3, "between": ["L", "J"], "largest_moves": "C by 0.7 Å", "r2SCAN_energies_along_it_eV": [0.59, 0.68, 0.84, 0.56, 0.41]}, {"hop": 4, "between": ["J", "I"], "largest_moves": "C by 1.0 Å", "r2SCAN_energies_along_it_eV": [0.41, 0.98, 0.91, 0.47, 0.29], "is_the_highest": true}, {"hop": 5, "between": ["I", "B"], "largest_moves": "O by 0.9 Å and C by 0.6 Å", "r2SCAN_energies_along_it_eV": [0.29, 0.79, 0.45, 0.11, 0.04]}, {"hop": 6, "between": ["B", "E"], "largest_moves": "O by 0.7 Å and C by 0.5 Å", "r2SCAN_energies_along_it_eV": [0.04, 0.21, 0.51, 0.24, 0.15]}, {"hop": 7, "between": ["E", "K"], "largest_moves": "C by 0.6 Å", "r2SCAN_energies_along_it_eV": [0.15, 0.2, 0.6, 0.5, 0.46]}, {"hop": 8, "between": ["K", "G"], "largest_moves": "C by 0.6 Å", "r2SCAN_energies_along_it_eV": [0.46, 0.53, 0.66, 0.39, 0.21]}, {"hop": 9, "between": ["G", "F"], "largest_moves": "C by 1.0 Å", "r2SCAN_energies_along_it_eV": [0.21, 0.79, 0.75, 0.38, 0.16]}, {"hop": 10, "between": ["F", "A"], "largest_moves": "O by 0.8 Å and C by 0.6 Å", "r2SCAN_energies_along_it_eV": [0.16, 0.67, 0.44, 0.13, 0.0]}], "a_sequence_of_hops_that_repeats": [1, 2, 3, 4, 5, 6, 7, 8, 9, 10], "at_the_highest_saddle": "Nearest to the guest are 3 O at 1.30 to 1.31 Å and 1 O at 2.02 Å."}, "r2SCAN_as_relaxed_by_sites_in_the_supercell_eV": {"96": 1.13, "240": 0.98, "96, for the larger cell's form and saddle": 1.13}, "structures": {"about": "The cells are the host's r²SCAN ones. The atoms are those within 4.5 Å of the guest, in Å from it, as r²SCAN relaxed them. The saddle needn't lie beside the lowest form.", "space_group": "Pc (7)", "conventional_cell_ang": [[5.079, 0.0, 0.0], [0.0, 5.051, 0.0], [-0.016, 0.0, 5.266]], "supercell_ang": [[10.173, -10.103, -5.266], [-10.173, -10.103, 5.266], [-5.046, -10.103, -10.531]], "lowest_form": ["C 0.00 0.00 0.00", "O 0.10 0.35 -1.22", "O 0.27 0.84 0.92", "O -0.39 -1.18 0.33", "Zr -2.07 -0.77 -1.22", "O -2.38 0.98 -0.19", "Hf 1.03 -0.86 2.22", "Hf 1.02 2.32 -0.78", "O 2.05 -1.72 0.58", "O 2.63 1.04 -0.19", "O -0.51 -1.95 -2.24", "Zr -1.83 2.05 1.64", "O -0.42 3.29 0.37", "O -2.40 0.28 2.41", "Hf 0.96 -3.19 -0.78", "O -2.96 -1.73 0.49", "O 2.08 -2.04 -2.10", "Zr 3.39 -0.67 -1.05", "Hf 0.86 -0.80 -3.44", "O 0.13 0.31 3.63", "O -0.41 -2.12 2.98", "O 2.72 0.28 2.49", "O 2.51 0.35 -2.77", "O -0.35 2.95 -2.30", "O -2.46 0.26 -2.89", "Zr -1.77 -3.15 1.64", "O 0.10 -3.91 0.98", "O 2.12 3.44 0.53", "O -0.45 2.93 2.95", "O 0.11 0.93 -4.15", "Zr 3.41 1.99 1.59", "O 2.21 3.10 -2.12", "O -3.10 -2.19 -2.21", "O 2.17 -2.11 3.28"], "highest_saddle": ["C 0.00 0.00 0.00", "O -0.55 -0.21 1.16", "O 0.71 1.06 -0.29", "O -0.54 -0.72 -0.96", "O 1.68 -1.09 0.16", "O -1.54 1.77 -0.54", "Zr -0.08 -2.36 0.67", "Zr -0.20 0.92 -2.36", "Hf 2.49 0.69 1.06", "O 1.64 -0.23 -2.60", "Hf -2.86 0.85 0.86", "O 1.12 2.12 2.00", "O 1.69 -0.28 2.72", "Zr -0.23 3.16 0.61", "O -1.47 1.99 2.12", "Zr -0.11 0.81 3.30", "O -3.33 -0.94 -0.01", "Hf 2.36 -1.96 -1.72", "O -1.48 -3.27 -0.54", "O 1.09 -3.42 -0.65", "O 1.16 -3.06 2.04", "O 3.43 1.79 -0.48", "Hf -2.85 -2.02 -1.77", "O -1.44 -2.94 2.17", "O -0.92 -0.24 -3.81", "O 1.12 2.19 -3.22", "O -0.88 -0.95 3.95", "O -1.50 2.22 -3.23", "O -3.37 -0.25 2.59", "O 1.62 3.94 -0.07", "O -3.38 -0.25 -2.60", "O -0.90 4.07 -1.21", "O 4.12 -0.95 -1.17", "O -4.04 1.74 -0.66", "O -1.46 -2.86 -3.09"]}, "warnings_in_any_run_including_those_set_aside": {"cutoff_below_recommended": "The cutoff of 420 eV is below the recommended 500 eV.", "changed_orbitals": "An atom's p, d or f electrons moved to other orbitals or atoms between two SCF runs.", "neb_end_point": "The last end point is at least 0.239 eV higher than another geometry on the same side of the energy maximum, so the barrier from this end point is underestimated."}, "run_times": ["a first look at one charge, with several r²SCAN relaxations side by side, in our DFT code (97 atoms): 521 s on 16 vCPUs (AMD EPYC).", "a stretch of the search, which is many r²SCAN relaxations and elastic bands, in our DFT code, 7 runs (97 to 241 atoms): 1,210 to 7,130 s each on 16 vCPUs (AMD EPYC).", "r²SCAN single point, in our DFT code, 2 runs (97 atoms): 31 to 34 s each on 16 vCPUs (AMD EPYC).", "r²SCAN single point, at the higher cutoff and on the finer mesh, in our DFT code, 6 runs (241 atoms): 85 to 99 s each on 16 vCPUs (AMD EPYC).", "relaxations in r²SCAN and then in HSE06, in our DFT code, 3 runs (97 atoms): 116 to 121 s each on 16 vCPUs (AMD EPYC).", "elastic bands in r²SCAN and then in HSE06, with their ends' relaxations, in our DFT code, 3 runs (97 atoms): 484 to 570 s each on 16 vCPUs (AMD EPYC).", "HSE06 single point, in our DFT code (97 atoms): 72 s on 16 vCPUs (AMD EPYC).", "r²SCAN single points that test a closed shell against spin-polarised states, in our DFT code, 3 runs (97 to 241 atoms): 77 to 223 s each on 16 vCPUs (AMD EPYC)."]}